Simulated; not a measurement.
{"formula": "Li3Cd2Cl7", "space_group": "Cmc2_1", "property": "Bader charges", "method": {"name": "r²SCAN, with Bader's analysis of the density", "program": "our DFT code", "known_error": "In our tests on over 100 crystals, our DFT code's and VASP's mean charges of an element differed by 0.01 e in the median, and by about 0.3 e at most, in perchlorates, where our DFT code's match a calculation with all the electrons."}, "notes": ["Sites are numbered by element in the order of the structure's list, and are given only where an element's atoms differ by 0.05 e or more.", "A Bader charge is not an oxidation state: in a salt it's usually smaller, and in an alloy it also counts how the atoms share the space.", "Our own script averages the atoms' charges, and gives any maximum of the density on a bond between two like atoms of a non-metal or metalloid to those atoms.", "The remaining notes are on the crystal's structure and ground state.", "The gap of a halide in r²SCAN is typically 25 to 35% too narrow, by our tests."], "structure": {"cell": {"a": 23.363, "b": 6.636, "c": 6.695}, "sites": [["Li", "4a", 0, 0.2272, 0], ["Li", "8b", 0.2044, 0.2834, 0.0783], ["Cd", "8b", 0.1058, 0.2502, 0.5275], ["Cl", "4a", 0, 0.1156, 0.6301], ["Cl", "8b", 0.0742, 0.4028, 0.1886], ["Cl", "8b", 0.1411, 0.0872, 0.8534], ["Cl", "8b", 0.21, 0.3807, 0.4412]], "relaxed_in": "r²SCAN", "starting_structure": "a calculated one from the Alexandria database"}, "values": {"mean_charges_e": {"Li": 0.92, "Cd": 1.24, "Cl": -0.75}, "charges_of_unlike_sites_e": {"Cl1": -0.75, "Cl2": -0.71, "Cl3": -0.71, "Cl4": -0.81}, "mean_basin_volumes_Å3": {"Li": 4.0, "Cd": 15.9, "Cl": 30.8}}, "ground_state": {"method": "r²SCAN", "program": "our DFT code", "energy_above_hull_meV_per_atom": 39, "magnetic_order": "none"}, "run_times": {"this_property": ["Our DFT code, r²SCAN single point with Bader charges (24 atoms, 72 k-points): 15 s on 16 vCPUs (AMD EPYC)."]}}